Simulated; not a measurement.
{"material": "amorphous Zn₀.₉Si₀.₁O₁.₁ on GaN", "family": "amorphous insulators on GaN and silicon carbide", "design": {"channel": "GaN", "host": "Zn", "guest": "Si", "share": 0.1, "nitrogen": 0}, "what": "one periodic stack of amorphous Zn₀.₉Si₀.₁O₁.₁ and GaN(0001), with two interfaces", "formula": "Ga120Zn62H18N120O85Si7", "method": "Quenched from the melt with the learned potential PET-MAD, and partly relaxed in r²SCAN with the channel's inner planes held. The barriers use this stack's line-up, HSE06 edges for the channel, and dielectric-dependent PBE0 edges for the vibrating glass. The channel is two mirrored halves, whose backs are capped with hydrogen and face each other across a gap.", "check_against_measurements": {"summary": "Barriers for holes were compared with 18 photoemission values from three groups, mostly of simple oxides on GaN. A change of insulator within one group's values was 0.63 eV off, against 1.03 eV for predicting no change, but among the metal oxides alone it was hardly better than predicting no change. Barriers for electrons failed the same check (1.6 eV off, no better than no change), and oxynitrides, the interface's own dipole and the other properties are unchecked.", "properties": {"barrier for holes": {"bar": "missed, with an error in a change of 0.63 eV, where 0.5 was allowed and predicting no change gives 1.03", "least_change_taken_as_resolved": "0.65 eV"}}, "failed": {"barrier for electrons": "an error in a change of 1.63 eV, against a bar of 0.50 and 1.60 for predicting no change"}}, "known_limit": "Against 12 measured cases on GaN and SiC, ten of this method's conduction edges were within about 0.8 eV, as often high as low. MgO's was about 3 eV too low, and that of an oxide of Al and Ti 1.5 eV too high. So a change in the barrier for electrons between insulators was no better than predicting none.", "caveats": ["By our own rule, a cell is partly crystallised if its cations' strongest Bragg peak is over half a perfect crystal's. Glassy ones have 0.15 to 0.4 of it, and some lie between.", "The hybrid's gaps of these glasses can miss those of real films by about 2 eV either way. Silica's is 9.9 eV against a measured 8.9 (Afanas'ev and Stesmans, 2000), and MgO's barriers on GaN are 2.3 eV for holes and 0.1 for electrons, against a measured 1.2 and 2.8 (Supardan and colleagues, 2019)."], "against_photoemission": "This very pair wasn't compared. In the check's ZnO on GaN, the barrier for holes is 0.71 eV below one group's measured value. This design may miss by another amount.", "quench_ps": 14.4, "partly_crystallised": false, "strongest_bragg_peak_of_the_cations": 0.266, "barriers_ev": {"electrons": -0.511, "holes": 1.104}, "r2scan_gap_at_one_k_point_ev": 1.762, "largest_force_left_ev_angstrom": 0.062, "structure_from_learned_potential": {"lattice_angstrom": [[9.567, 5.524, 0.0], [-9.567, 5.524, 0.0], [0.0, 0.0, 48.814]], "sites_fractional": [["Ga", 0.0005, 0.4965, 0.5739], ["Ga", 0.1693, 0.8379, 0.5748], ["Ga", 0.9982, 0.0003, 0.5749], ["Ga", 0.168, 0.332, 0.5746], ["Ga", 0.3324, 0.6644, 0.5756], ["Ga", 0.3338, 0.1654, 0.5748], ["Ga", 0.5021, 0.4997, 0.5749], ["Ga", 0.6669, 0.831, 0.5741], ["Ga", 0.4985, 0.9948, 0.5749], ["Ga", 0.6656, 0.3297, 0.5754], ["Ga", 0.8342, 0.6643, 0.5735], ["Ga", 0.8301, 0.1653, 0.5731], ["N", 0.1669, 0.668, 0.5622], ["N", 0.3354, 0.0006, 0.5615], ["N", 0.1667, 0.1645, 0.5619], ["N", 0.3344, 0.499, 0.5619], ["N", 0.4991, 0.8295, 0.5617], ["N", 0.5002, 0.3322, 0.5619], ["N", 0.6677, 0.665, 0.5613], ["N", 0.8326, 0.9984, 0.5612], ["N", 0.6623, 0.1635, 0.5612], ["N", 0.8326, 0.496, 0.5616], ["N", 0.0004, 0.8344, 0.5618], ["N", 0.0013, 0.331, 0.5612], ["Ga", 0.1671, 0.6672, 0.522], ["Ga", 0.3338, 0.0002, 0.5216], ["Ga", 0.1667, 0.1663, 0.5218], ["Ga", 0.3336, 0.5001, 0.5219], ["Ga", 0.4997, 0.8328, 0.5217], ["Ga", 0.5002, 0.3332, 0.5219], ["Ga", 0.6665, 0.6663, 0.5215], ["Ga", 0.8334, 0.9996, 0.5214], ["Ga", 0.6656, 0.1663, 0.5215], ["Ga", 0.833, 0.499, 0.5216], ["Ga", 0.0004, 0.8338, 0.5217], ["Ga", 0.0005, 0.3331, 0.5214], ["N", 0.0, 0.5, 0.5085], ["N", 0.1667, 0.8333, 0.5085], ["N", 0.0, 0.0, 0.5085], ["N", 0.1667, 0.3333, 0.5085], ["N", 0.3333, 0.6667, 0.5085], ["N", 0.3333, 0.1667, 0.5085], ["N", 0.5, 0.5, 0.5085], ["N", 0.6667, 0.8333, 0.5085], ["N", 0.5, 0.0, 0.5085], ["N", 0.6667, 0.3333, 0.5085], ["N", 0.8333, 0.6667, 0.5085], ["N", 0.8333, 0.1667, 0.5085], ["Ga", 0.0, 0.5, 0.4684], ["Ga", 0.1667, 0.8333, 0.4684], ["Ga", 0.0, 0.0, 0.4684], ["Ga", 0.1667, 0.3333, 0.4684], ["Ga", 0.3333, 0.6667, 0.4684], ["Ga", 0.3333, 0.1667, 0.4684], ["Ga", 0.5, 0.5, 0.4684], ["Ga", 0.6667, 0.8333, 0.4684], ["Ga", 0.5, 0.0, 0.4684], ["Ga", 0.6667, 0.3333, 0.4684], ["Ga", 0.8333, 0.6667, 0.4684], ["Ga", 0.8333, 0.1667, 0.4684], ["N", 0.1667, 0.6667, 0.4553], ["N", 0.3333, 1.0, 0.4553], ["N", 0.1667, 0.1667, 0.4553], ["N", 0.3333, 0.5, 0.4553], ["N", 0.5, 0.8333, 0.4553], ["N", 0.5, 0.3333, 0.4553], ["N", 0.6667, 0.6667, 0.4553], ["N", 0.8333, 1.0, 0.4553], ["N", 0.6667, 0.1667, 0.4553], ["N", 0.8333, 0.5, 0.4553], ["N", 0.0, 0.8333, 0.4553], ["N", 1.0, 0.3333, 0.4553], ["Ga", 0.1667, 0.6667, 0.4152], ["Ga", 0.3333, 1.0, 0.4152], ["Ga", 0.1667, 0.1667, 0.4152], ["Ga", 0.3333, 0.5, 0.4152], ["Ga", 0.5, 0.8333, 0.4152], ["Ga", 0.5, 0.3333, 0.4152], ["Ga", 0.6667, 0.6667, 0.4152], ["Ga", 0.8333, 1.0, 0.4152], ["Ga", 0.6667, 0.1667, 0.4152], ["Ga", 0.8333, 0.5, 0.4152], ["Ga", 0.0, 0.8333, 0.4152], ["Ga", 1.0, 0.3333, 0.4152], ["N", 0.0, 0.5, 0.4021], ["N", 0.1667, 0.8333, 0.4021], ["N", 0.0, 0.0, 0.4021], ["N", 0.1667, 0.3333, 0.4021], ["N", 0.3333, 0.6667, 0.4021], ["N", 0.3333, 0.1667, 0.4021], ["N", 0.5, 0.5, 0.4021], ["N", 0.6667, 0.8333, 0.4021], ["N", 0.5, 0.0, 0.4021], ["N", 0.6667, 0.3333, 0.4021], ["N", 0.8333, 0.6667, 0.4021], ["N", 0.8333, 0.1667, 0.4021], ["Ga", 0.0, 0.5, 0.362], ["Ga", 0.1667, 0.8333, 0.362], ["Ga", 0.0, 0.0, 0.362], ["Ga", 0.1667, 0.3333, 0.362], ["Ga", 0.3333, 0.6667, 0.362], ["Ga", 0.3333, 0.1667, 0.362], ["Ga", 0.5, 0.5, 0.362], ["Ga", 0.6667, 0.8333, 0.362], ["Ga", 0.5, 0.0, 0.362], ["Ga", 0.6667, 0.3333, 0.362], ["Ga", 0.8333, 0.6667, 0.362], ["Ga", 0.8333, 0.1667, 0.362], ["N", 0.1667, 0.6667, 0.3489], ["N", 0.3333, 1.0, 0.3489], ["N", 0.1667, 0.1667, 0.3489], ["N", 0.3333, 0.5, 0.3489], ["N", 0.5, 0.8333, 0.3489], ["N", 0.5, 0.3333, 0.3489], ["N", 0.6667, 0.6667, 0.3489], ["N", 0.8333, 1.0, 0.3489], ["N", 0.6667, 0.1667, 0.3489], ["N", 0.8333, 0.5, 0.3489], ["N", 0.0, 0.8333, 0.3489], ["N", 1.0, 0.3333, 0.3489], ["H", 0.3333, 1.0, 0.328], ["H", 0.1667, 0.1667, 0.328], ["H", 0.3333, 0.5, 0.328], ["H", 0.5, 0.8333, 0.328], ["H", 0.6667, 0.6667, 0.328], ["H", 0.6667, 0.1667, 0.328], ["H", 0.8333, 0.5, 0.328], ["H", 0.0, 0.8333, 0.328], ["H", 1.0, 0.3333, 0.328], ["Ga", 0.0055, 0.5014, 0.9994], ["Ga", 0.1651, 0.8345, 0.9993], ["Ga", 1.0, 0.9978, 0.9984], ["Ga", 0.164, 0.3294, 0.9994], ["Ga", 0.3341, 0.6674, 0.0013], ["Ga", 0.3325, 0.1661, 0.9987], ["Ga", 0.5006, 0.5015, 0.0002], ["Ga", 0.6666, 0.8332, 0.0022], ["Ga", 0.4969, 0.9989, 0.0022], ["Ga", 0.6706, 0.3334, 0.0005], ["Ga", 0.8318, 0.6662, 0.9986], ["Ga", 0.8289, 0.1651, 0.9992], ["N", 0.1695, 0.6695, 0.0134], ["N", 0.331, 0.001, 0.0132], ["N", 0.1661, 0.1651, 0.0129], ["N", 0.3313, 0.4983, 0.0126], ["N", 0.4993, 0.832, 0.0148], ["N", 0.5026, 0.3342, 0.0123], ["N", 0.6661, 0.6659, 0.0136], ["N", 0.8342, 0.0016, 0.0124], ["N", 0.665, 0.166, 0.0138], ["N", 0.8365, 0.5009, 0.0122], ["N", 0.9972, 0.8314, 0.0131], ["N", 0.9976, 0.3298, 0.0127], ["Ga", 0.167, 0.6675, 0.0531], ["Ga", 0.3323, 0.0001, 0.053], ["Ga", 0.1665, 0.1661, 0.0526], ["Ga", 0.3329, 0.4995, 0.053], ["Ga", 0.4997, 0.8329, 0.054], ["Ga", 0.5001, 0.3329, 0.0527], ["Ga", 0.6671, 0.6663, 0.0533], ["Ga", 0.8346, 0.001, 0.0527], ["Ga", 0.667, 0.1668, 0.0534], ["Ga", 0.8343, 0.5008, 0.0526], ["Ga", 0.9996, 0.8332, 0.0526], ["Ga", 0.9998, 0.3329, 0.0527], ["N", 0.0, 0.5, 0.0663], ["N", 0.1667, 0.8333, 0.0663], ["N", 0.0, 0.0, 0.0663], ["N", 0.1667, 0.3333, 0.0663], ["N", 0.3333, 0.6667, 0.0663], ["N", 0.3333, 0.1667, 0.0663], ["N", 0.5, 0.5, 0.0663], ["N", 0.6667, 0.8333, 0.0663], ["N", 0.5, 0.0, 0.0663], ["N", 0.6667, 0.3333, 0.0663], ["N", 0.8333, 0.6667, 0.0663], ["N", 0.8333, 0.1667, 0.0663], ["Ga", 0.0, 0.5, 0.1064], ["Ga", 0.1667, 0.8333, 0.1064], ["Ga", 0.0, 0.0, 0.1064], ["Ga", 0.1667, 0.3333, 0.1064], ["Ga", 0.3333, 0.6667, 0.1064], ["Ga", 0.3333, 0.1667, 0.1064], ["Ga", 0.5, 0.5, 0.1064], ["Ga", 0.6667, 0.8333, 0.1064], ["Ga", 0.5, 0.0, 0.1064], ["Ga", 0.6667, 0.3333, 0.1064], ["Ga", 0.8333, 0.6667, 0.1064], ["Ga", 0.8333, 0.1667, 0.1064], ["N", 0.1667, 0.6667, 0.1195], ["N", 0.3333, 1.0, 0.1195], ["N", 0.1667, 0.1667, 0.1195], ["N", 0.3333, 0.5, 0.1195], ["N", 0.5, 0.8333, 0.1195], ["N", 0.5, 0.3333, 0.1195], ["N", 0.6667, 0.6667, 0.1195], ["N", 0.8333, 1.0, 0.1195], ["N", 0.6667, 0.1667, 0.1195], ["N", 0.8333, 0.5, 0.1195], ["N", 0.0, 0.8333, 0.1195], ["N", 1.0, 0.3333, 0.1195], ["Ga", 0.1667, 0.6667, 0.1596], ["Ga", 0.3333, 1.0, 0.1596], ["Ga", 0.1667, 0.1667, 0.1596], ["Ga", 0.3333, 0.5, 0.1596], ["Ga", 0.5, 0.8333, 0.1596], ["Ga", 0.5, 0.3333, 0.1596], ["Ga", 0.6667, 0.6667, 0.1596], ["Ga", 0.8333, 1.0, 0.1596], ["Ga", 0.6667, 0.1667, 0.1596], ["Ga", 0.8333, 0.5, 0.1596], ["Ga", 0.0, 0.8333, 0.1596], ["Ga", 1.0, 0.3333, 0.1596], ["N", 0.0, 0.5, 0.1727], ["N", 0.1667, 0.8333, 0.1727], ["N", 0.0, 0.0, 0.1727], ["N", 0.1667, 0.3333, 0.1727], ["N", 0.3333, 0.6667, 0.1727], ["N", 0.3333, 0.1667, 0.1727], ["N", 0.5, 0.5, 0.1727], ["N", 0.6667, 0.8333, 0.1727], ["N", 0.5, 0.0, 0.1727], ["N", 0.6667, 0.3333, 0.1727], ["N", 0.8333, 0.6667, 0.1727], ["N", 0.8333, 0.1667, 0.1727], ["Ga", 0.0, 0.5, 0.2128], ["Ga", 0.1667, 0.8333, 0.2128], ["Ga", 0.0, 0.0, 0.2128], ["Ga", 0.1667, 0.3333, 0.2128], ["Ga", 0.3333, 0.6667, 0.2128], ["Ga", 0.3333, 0.1667, 0.2128], ["Ga", 0.5, 0.5, 0.2128], ["Ga", 0.6667, 0.8333, 0.2128], ["Ga", 0.5, 0.0, 0.2128], ["Ga", 0.6667, 0.3333, 0.2128], ["Ga", 0.8333, 0.6667, 0.2128], ["Ga", 0.8333, 0.1667, 0.2128], ["N", 0.1667, 0.6667, 0.2259], ["N", 0.3333, 1.0, 0.2259], ["N", 0.1667, 0.1667, 0.2259], ["N", 0.3333, 0.5, 0.2259], ["N", 0.5, 0.8333, 0.2259], ["N", 0.5, 0.3333, 0.2259], ["N", 0.6667, 0.6667, 0.2259], ["N", 0.8333, 1.0, 0.2259], ["N", 0.6667, 0.1667, 0.2259], ["N", 0.8333, 0.5, 0.2259], ["N", 0.0, 0.8333, 0.2259], ["N", 1.0, 0.3333, 0.2259], ["H", 0.3333, 1.0, 0.2468], ["H", 0.1667, 0.1667, 0.2468], ["H", 0.3333, 0.5, 0.2468], ["H", 0.5, 0.8333, 0.2468], ["H", 0.6667, 0.6667, 0.2468], ["H", 0.6667, 0.1667, 0.2468], ["H", 0.8333, 0.5, 0.2468], ["H", 0.0, 0.8333, 0.2468], ["H", 1.0, 0.3333, 0.2468], ["O", 0.4584, 0.4034, 0.7559], ["Zn", 0.979, 0.9612, 0.8949], ["O", 0.0566, 0.2341, 0.711], ["Zn", 0.3382, 0.4847, 0.9425], ["Zn", 0.0138, 0.6673, 0.6249], ["O", 0.8853, 0.864, 0.8579], ["O", 0.6169, 0.4361, 0.7099], ["Si", 0.5197, 0.3317, 0.7344], ["Zn", 0.4127, 0.3681, 0.7968], ["O", 0.5095, 0.5004, 0.6131], ["O", 0.5735, 0.9833, 0.7594], ["O", 0.627, 0.1583, 0.9178], ["O", 0.5419, 0.5588, 0.8106], ["O", 0.3337, 0.1638, 0.6134], ["O", 0.8093, 0.3175, 0.8536], ["Zn", 0.705, 0.9435, 0.9035], ["Zn", 0.2252, 0.5827, 0.7751], ["Zn", 0.3606, 0.1686, 0.6804], ["O", 0.3802, 0.2011, 0.7201], ["O", 0.8751, 0.3439, 0.9213], ["O", 0.2644, 0.5616, 0.8143], ["Zn", 0.2802, 0.7302, 0.8373], ["Zn", 0.9147, 0.2099, 0.8483], ["Zn", 0.2138, 0.2962, 0.8846], ["Si", 0.5068, 0.8445, 0.9532], ["Zn", 0.548, 0.9472, 0.8008], ["O", 0.3835, 0.3497, 0.6673], ["Zn", 0.2292, 0.8937, 0.7868], ["O", 0.3279, 0.6552, 0.6135], ["O", 0.006, 0.3815, 0.809], ["Zn", 0.9377, 0.6661, 0.6744], ["Zn", 0.8013, 0.7081, 0.8863], ["O", 0.7289, 0.0011, 0.6646], ["O", 0.6365, 0.6618, 0.6583], ["O", 0.7973, 0.4749, 0.6587], ["O", 0.8619, 0.605, 0.8225], ["O", 0.8057, 0.1752, 0.9616], ["Zn", 0.7379, 0.8368, 0.6789], ["O", 0.8953, 0.214, 0.7548], ["Zn", 0.8782, 0.164, 0.6877], ["O", 0.2248, 0.687, 0.9087], ["O", 0.4327, 0.7689, 0.6624], ["O", 0.008, 0.9941, 0.9611], ["Zn", 0.177, 0.6824, 0.9464], ["O", 0.3408, 0.184, 0.9612], ["Si", 0.0519, 0.2504, 0.7443], ["Zn", 0.487, 0.1713, 0.8967], ["O", 0.0978, 0.6289, 0.8563], ["O", 0.4609, 0.0858, 0.6654], ["Zn", 0.1568, 0.0079, 0.6323], ["O", 0.9911, 0.0056, 0.6137], ["O", 0.7855, 0.0667, 0.8741], ["Zn", 0.9382, 0.4921, 0.8341], ["O", 0.6006, 0.828, 0.8201], ["O", 0.5112, 0.5856, 0.91], ["Zn", 0.6652, 0.505, 0.8293], ["O", 0.2778, 0.7139, 0.7108], ["O", 0.8169, 0.6723, 0.9613], ["Zn", 0.0992, 0.7245, 0.8899], ["Zn", 0.5851, 0.0368, 0.6829], ["Zn", 0.6998, 0.1661, 0.7413], ["O", 0.9672, 0.5752, 0.7067], ["O", 0.9129, 0.0917, 0.8176], ["Zn", 0.6, 0.7181, 0.7862], ["O", 0.0839, 0.905, 0.7282], ["O", 0.9586, 0.2846, 0.6558], ["O", 0.4984, 0.3413, 0.9085], ["Zn", 0.7796, 0.2346, 0.8892], ["Zn", 0.0824, 0.1004, 0.8017], ["O", 0.1527, 0.8247, 0.9621], ["O", 0.3553, 0.8933, 0.8158], ["Zn", 0.116, 0.563, 0.6864], ["O", 0.0035, 0.493, 0.612], ["O", 0.6738, 0.3245, 0.9612], ["Si", 0.7417, 0.2491, 0.9423], ["O", 0.9191, 0.8235, 0.6649], ["Zn", 0.0256, 0.967, 0.6928], ["Zn", 0.5305, 0.1913, 0.7852], ["Zn", 0.4629, 0.6212, 0.8372], ["O", 0.4954, 0.9722, 0.9652], ["Zn", 0.6767, 0.5048, 0.6324], ["Zn", 0.1662, 0.1503, 0.9443], ["Zn", 0.7699, 0.4007, 0.6966], ["Zn", 0.4992, 0.6717, 0.6329], ["O", 0.2194, 0.4906, 0.6695], ["O", 0.756, 0.8313, 0.7637], ["Si", 0.1531, 0.3975, 0.821], ["O", 0.989, 0.7861, 0.9046], ["O", 0.1707, 0.3246, 0.9612], ["Zn", 0.8516, 0.1986, 0.7937], ["Zn", 0.0452, 0.3696, 0.9393], ["Zn", 0.4101, 0.6932, 0.9011], ["Zn", 0.3113, 0.807, 0.6367], ["Zn", 0.1938, 0.3126, 0.6802], ["Zn", 0.9629, 0.794, 0.8311], ["O", 0.526, 0.8612, 0.9203], ["Zn", 0.6783, 0.8998, 0.7373], ["O", 0.1353, 0.1288, 0.9043], ["O", 0.3889, 0.4113, 0.8666], ["O", 0.1148, 0.3554, 0.8539], ["Zn", 0.534, 0.5144, 0.6845], ["O", 0.4506, 0.105, 0.861], ["O", 0.7847, 0.8339, 0.9127], ["Zn", 0.772, 0.9281, 0.8395], ["O", 0.6643, 0.1502, 0.8052], ["O", 0.1622, 0.098, 0.6679], ["Zn", 0.8396, 0.3416, 0.6342], ["O", 0.7369, 0.2105, 0.7029], ["O", 0.616, 0.2824, 0.7509], ["O", 0.2005, 0.4289, 0.9111], ["O", 0.4918, 0.9798, 0.6132], ["O", 0.6606, 0.3224, 0.6137], ["Zn", 0.311, 0.0327, 0.8345], ["Zn", 0.3809, 0.5147, 0.741], ["O", 0.2149, 0.3026, 0.8081], ["O", 0.4285, 0.6777, 0.7641], ["O", 0.1236, 0.697, 0.6576], ["Si", 0.4157, 0.7278, 0.6946], ["O", 0.6595, 0.5389, 0.8712], ["Zn", 0.9271, 0.9117, 0.7456], ["Zn", 0.2325, 0.086, 0.7452], ["O", 0.6705, 0.8284, 0.6122], ["Zn", 0.3427, 0.3366, 0.6285], ["Zn", 0.6722, 0.6899, 0.9427], ["O", 0.1272, 0.9552, 0.8164], ["Zn", 0.4986, 0.1513, 0.6285], ["O", 0.3302, 0.09, 0.7782], ["O", 0.5045, 0.5071, 0.9618], ["Zn", 0.984, 0.1716, 0.6286], ["O", 0.5412, 0.8757, 0.709], ["Zn", 0.8316, 0.8202, 0.6292], ["Zn", 0.1597, 0.4861, 0.6323], ["O", 0.1726, 0.8542, 0.613], ["Zn", 0.5104, 0.3407, 0.9486], ["O", 0.842, 0.6631, 0.6117], ["O", 0.171, 0.3266, 0.613], ["O", 0.1745, 0.4093, 0.7527], ["O", 0.8177, 0.1635, 0.6103], ["Zn", 0.1725, 0.5271, 0.8802], ["Zn", 0.9898, 0.8206, 0.9459], ["Si", 0.5126, 0.469, 0.8888], ["O", 0.3636, 0.6899, 0.9612], ["O", 0.0776, 0.1254, 0.759], ["O", 0.5359, 0.3112, 0.8162], ["O", 0.6372, 0.8268, 0.9643], ["Zn", 0.0981, 0.7302, 0.7293], ["O", 0.3728, 0.6711, 0.8633], ["O", 0.4477, 0.6052, 0.7055], ["Zn", 0.6655, 0.9933, 0.6276], ["Zn", 0.3991, 0.8234, 0.7458], ["Zn", 0.6183, 0.2187, 0.8389], ["O", 0.8464, 0.9465, 0.7105], ["O", 0.1985, 0.7419, 0.7632], ["O", 0.0477, 0.5097, 0.9634]]}, "structure_after_r2scan": {"lattice_angstrom": [[9.567, 5.524, 0.0], [-9.567, 5.524, 0.0], [0.0, 0.0, 48.814]], "sites_fractional": [["Ga", 0.0005, 0.4971, 0.5741], ["Ga", 0.1693, 0.8385, 0.5749], ["Ga", 0.998, 0.0009, 0.575], ["Ga", 0.1679, 0.3324, 0.5747], ["Ga", 0.3323, 0.6647, 0.5757], ["Ga", 0.3336, 0.1657, 0.5749], ["Ga", 0.5019, 0.5002, 0.575], ["Ga", 0.6667, 0.8314, 0.5742], ["Ga", 0.4981, 0.9951, 0.575], ["Ga", 0.6653, 0.3301, 0.5755], ["Ga", 0.8342, 0.6648, 0.5737], ["Ga", 0.8299, 0.1659, 0.5731], ["N", 0.1669, 0.6685, 0.5622], ["N", 0.3354, 0.0012, 0.5615], ["N", 0.1666, 0.165, 0.5619], ["N", 0.3343, 0.4993, 0.562], ["N", 0.499, 0.8298, 0.5617], ["N", 0.5, 0.3327, 0.562], ["N", 0.6678, 0.6655, 0.5615], ["N", 0.8323, 0.9989, 0.5612], ["N", 0.662, 0.1638, 0.5612], ["N", 0.8326, 0.4965, 0.5618], ["N", 0.0003, 0.835, 0.5619], ["N", 0.0012, 0.3317, 0.5613], ["Ga", 0.1671, 0.6673, 0.522], ["Ga", 0.3339, 0.0004, 0.5217], ["Ga", 0.1667, 0.1664, 0.5218], ["Ga", 0.3336, 0.5001, 0.5219], ["Ga", 0.4997, 0.8329, 0.5218], ["Ga", 0.5002, 0.3332, 0.522], ["Ga", 0.6666, 0.6664, 0.5215], ["Ga", 0.8334, 0.9997, 0.5215], ["Ga", 0.6655, 0.1663, 0.5216], ["Ga", 0.8329, 0.499, 0.5217], ["Ga", 0.0003, 0.8339, 0.5218], ["Ga", 0.0006, 0.3332, 0.5214], ["N", 0.0, 0.5, 0.5085], ["N", 0.1667, 0.8333, 0.5085], ["N", 0.0, 0.0, 0.5085], ["N", 0.1667, 0.3333, 0.5085], ["N", 0.3333, 0.6667, 0.5085], ["N", 0.3333, 0.1667, 0.5085], ["N", 0.5, 0.5, 0.5085], ["N", 0.6667, 0.8333, 0.5085], ["N", 0.5, 0.0, 0.5085], ["N", 0.6667, 0.3333, 0.5085], ["N", 0.8333, 0.6667, 0.5085], ["N", 0.8333, 0.1667, 0.5085], ["Ga", 0.0, 0.5, 0.4684], ["Ga", 0.1667, 0.8333, 0.4684], ["Ga", 0.0, 0.0, 0.4684], ["Ga", 0.1667, 0.3333, 0.4684], ["Ga", 0.3333, 0.6667, 0.4684], ["Ga", 0.3333, 0.1667, 0.4684], ["Ga", 0.5, 0.5, 0.4684], ["Ga", 0.6667, 0.8333, 0.4684], ["Ga", 0.5, 0.0, 0.4684], ["Ga", 0.6667, 0.3333, 0.4684], ["Ga", 0.8333, 0.6667, 0.4684], ["Ga", 0.8333, 0.1667, 0.4684], ["N", 0.1667, 0.6667, 0.4553], ["N", 0.3333, 1.0, 0.4553], ["N", 0.1667, 0.1667, 0.4553], ["N", 0.3333, 0.5, 0.4553], ["N", 0.5, 0.8333, 0.4553], ["N", 0.5, 0.3333, 0.4553], ["N", 0.6667, 0.6667, 0.4553], ["N", 0.8333, 1.0, 0.4553], ["N", 0.6667, 0.1667, 0.4553], ["N", 0.8333, 0.5, 0.4553], ["N", 0.0, 0.8333, 0.4553], ["N", 1.0, 0.3333, 0.4553], ["Ga", 0.1667, 0.6667, 0.4152], ["Ga", 0.3333, 1.0, 0.4152], ["Ga", 0.1667, 0.1667, 0.4152], ["Ga", 0.3333, 0.5, 0.4152], ["Ga", 0.5, 0.8333, 0.4152], ["Ga", 0.5, 0.3333, 0.4152], ["Ga", 0.6667, 0.6667, 0.4152], ["Ga", 0.8333, 1.0, 0.4152], ["Ga", 0.6667, 0.1667, 0.4152], ["Ga", 0.8333, 0.5, 0.4152], ["Ga", 0.0, 0.8333, 0.4152], ["Ga", 1.0, 0.3333, 0.4152], ["N", 0.0, 0.5, 0.4021], ["N", 0.1667, 0.8333, 0.4021], ["N", 0.0, 0.0, 0.4021], ["N", 0.1667, 0.3333, 0.4021], ["N", 0.3333, 0.6667, 0.4021], ["N", 0.3333, 0.1667, 0.4021], ["N", 0.5, 0.5, 0.4021], ["N", 0.6667, 0.8333, 0.4021], ["N", 0.5, 0.0, 0.4021], ["N", 0.6667, 0.3333, 0.4021], ["N", 0.8333, 0.6667, 0.4021], ["N", 0.8333, 0.1667, 0.4021], ["Ga", 0.0, 0.5, 0.362], ["Ga", 0.1667, 0.8333, 0.362], ["Ga", 0.0, 0.0, 0.362], ["Ga", 0.1667, 0.3333, 0.362], ["Ga", 0.3333, 0.6667, 0.362], ["Ga", 0.3333, 0.1667, 0.362], ["Ga", 0.5, 0.5, 0.362], ["Ga", 0.6667, 0.8333, 0.362], ["Ga", 0.5, 0.0, 0.362], ["Ga", 0.6667, 0.3333, 0.362], ["Ga", 0.8333, 0.6667, 0.362], ["Ga", 0.8333, 0.1667, 0.362], ["N", 0.1667, 0.6667, 0.3489], ["N", 0.3333, 1.0, 0.3489], ["N", 0.1667, 0.1667, 0.3489], ["N", 0.3333, 0.5, 0.3489], ["N", 0.5, 0.8333, 0.3489], ["N", 0.5, 0.3333, 0.3489], ["N", 0.6667, 0.6667, 0.3489], ["N", 0.8333, 1.0, 0.3489], ["N", 0.6667, 0.1667, 0.3489], ["N", 0.8333, 0.5, 0.3489], ["N", 0.0, 0.8333, 0.3489], ["N", 1.0, 0.3333, 0.3489], ["H", 0.3333, 1.0, 0.328], ["H", 0.1667, 0.1667, 0.328], ["H", 0.3333, 0.5, 0.328], ["H", 0.5, 0.8333, 0.328], ["H", 0.6667, 0.6667, 0.328], ["H", 0.6667, 0.1667, 0.328], ["H", 0.8333, 0.5, 0.328], ["H", 0.0, 0.8333, 0.328], ["H", 1.0, 0.3333, 0.328], ["Ga", 0.0063, 0.503, 0.9996], ["Ga", 0.1654, 0.8357, 0.9996], ["Ga", 0.001, 0.9998, 0.9987], ["Ga", 0.1647, 0.3309, 0.9997], ["Ga", 0.335, 0.669, 0.0015], ["Ga", 0.3334, 0.1677, 0.9989], ["Ga", 0.5011, 0.5029, 0.0005], ["Ga", 0.6674, 0.835, 0.0024], ["Ga", 0.4977, 0.0005, 0.0023], ["Ga", 0.6714, 0.3348, 0.0008], ["Ga", 0.832, 0.6675, 0.9988], ["Ga", 0.8298, 0.1672, 0.9995], ["N", 0.1704, 0.671, 0.0135], ["N", 0.3316, 0.0022, 0.0132], ["N", 0.1672, 0.1667, 0.0129], ["N", 0.332, 0.5, 0.0127], ["N", 0.5, 0.8335, 0.0149], ["N", 0.5035, 0.3357, 0.0124], ["N", 0.6667, 0.6676, 0.0136], ["N", 0.835, 0.0034, 0.0124], ["N", 0.6656, 0.1673, 0.0139], ["N", 0.8374, 0.5026, 0.0122], ["N", 0.9977, 0.8328, 0.0131], ["N", 0.9986, 0.3316, 0.0128], ["Ga", 0.167, 0.6676, 0.0532], ["Ga", 0.3323, 0.0002, 0.053], ["Ga", 0.1666, 0.1663, 0.0527], ["Ga", 0.3328, 0.4996, 0.0531], ["Ga", 0.4997, 0.833, 0.0541], ["Ga", 0.5001, 0.333, 0.0528], ["Ga", 0.6672, 0.6664, 0.0533], ["Ga", 0.8346, 0.0012, 0.0528], ["Ga", 0.667, 0.1669, 0.0535], ["Ga", 0.8343, 0.5009, 0.0526], ["Ga", 0.9996, 0.8333, 0.0527], ["Ga", 0.9999, 0.3329, 0.0528], ["N", 0.0, 0.5, 0.0663], ["N", 0.1667, 0.8333, 0.0663], ["N", 0.0, 0.0, 0.0663], ["N", 0.1667, 0.3333, 0.0663], ["N", 0.3333, 0.6667, 0.0663], ["N", 0.3333, 0.1667, 0.0663], ["N", 0.5, 0.5, 0.0663], ["N", 0.6667, 0.8333, 0.0663], ["N", 0.5, 0.0, 0.0663], ["N", 0.6667, 0.3333, 0.0663], ["N", 0.8333, 0.6667, 0.0663], ["N", 0.8333, 0.1667, 0.0663], ["Ga", 0.0, 0.5, 0.1064], ["Ga", 0.1667, 0.8333, 0.1064], ["Ga", 0.0, 0.0, 0.1064], ["Ga", 0.1667, 0.3333, 0.1064], ["Ga", 0.3333, 0.6667, 0.1064], ["Ga", 0.3333, 0.1667, 0.1064], ["Ga", 0.5, 0.5, 0.1064], ["Ga", 0.6667, 0.8333, 0.1064], ["Ga", 0.5, 0.0, 0.1064], ["Ga", 0.6667, 0.3333, 0.1064], ["Ga", 0.8333, 0.6667, 0.1064], ["Ga", 0.8333, 0.1667, 0.1064], ["N", 0.1667, 0.6667, 0.1195], ["N", 0.3333, 1.0, 0.1195], ["N", 0.1667, 0.1667, 0.1195], ["N", 0.3333, 0.5, 0.1195], ["N", 0.5, 0.8333, 0.1195], ["N", 0.5, 0.3333, 0.1195], ["N", 0.6667, 0.6667, 0.1195], ["N", 0.8333, 1.0, 0.1195], ["N", 0.6667, 0.1667, 0.1195], ["N", 0.8333, 0.5, 0.1195], ["N", 0.0, 0.8333, 0.1195], ["N", 1.0, 0.3333, 0.1195], ["Ga", 0.1667, 0.6667, 0.1596], ["Ga", 0.3333, 1.0, 0.1596], ["Ga", 0.1667, 0.1667, 0.1596], ["Ga", 0.3333, 0.5, 0.1596], ["Ga", 0.5, 0.8333, 0.1596], ["Ga", 0.5, 0.3333, 0.1596], ["Ga", 0.6667, 0.6667, 0.1596], ["Ga", 0.8333, 1.0, 0.1596], ["Ga", 0.6667, 0.1667, 0.1596], ["Ga", 0.8333, 0.5, 0.1596], ["Ga", 0.0, 0.8333, 0.1596], ["Ga", 1.0, 0.3333, 0.1596], ["N", 0.0, 0.5, 0.1727], ["N", 0.1667, 0.8333, 0.1727], ["N", 0.0, 0.0, 0.1727], ["N", 0.1667, 0.3333, 0.1727], ["N", 0.3333, 0.6667, 0.1727], ["N", 0.3333, 0.1667, 0.1727], ["N", 0.5, 0.5, 0.1727], ["N", 0.6667, 0.8333, 0.1727], ["N", 0.5, 0.0, 0.1727], ["N", 0.6667, 0.3333, 0.1727], ["N", 0.8333, 0.6667, 0.1727], ["N", 0.8333, 0.1667, 0.1727], ["Ga", 0.0, 0.5, 0.2128], ["Ga", 0.1667, 0.8333, 0.2128], ["Ga", 0.0, 0.0, 0.2128], ["Ga", 0.1667, 0.3333, 0.2128], ["Ga", 0.3333, 0.6667, 0.2128], ["Ga", 0.3333, 0.1667, 0.2128], ["Ga", 0.5, 0.5, 0.2128], ["Ga", 0.6667, 0.8333, 0.2128], ["Ga", 0.5, 0.0, 0.2128], ["Ga", 0.6667, 0.3333, 0.2128], ["Ga", 0.8333, 0.6667, 0.2128], ["Ga", 0.8333, 0.1667, 0.2128], ["N", 0.1667, 0.6667, 0.2259], ["N", 0.3333, 1.0, 0.2259], ["N", 0.1667, 0.1667, 0.2259], ["N", 0.3333, 0.5, 0.2259], ["N", 0.5, 0.8333, 0.2259], ["N", 0.5, 0.3333, 0.2259], ["N", 0.6667, 0.6667, 0.2259], ["N", 0.8333, 1.0, 0.2259], ["N", 0.6667, 0.1667, 0.2259], ["N", 0.8333, 0.5, 0.2259], ["N", 0.0, 0.8333, 0.2259], ["N", 1.0, 0.3333, 0.2259], ["H", 0.3333, 1.0, 0.2468], ["H", 0.1667, 0.1667, 0.2468], ["H", 0.3333, 0.5, 0.2468], ["H", 0.5, 0.8333, 0.2468], ["H", 0.6667, 0.6667, 0.2468], ["H", 0.6667, 0.1667, 0.2468], ["H", 0.8333, 0.5, 0.2468], ["H", 0.0, 0.8333, 0.2468], ["H", 1.0, 0.3333, 0.2468], ["O", 0.4578, 0.4055, 0.756], ["Zn", 0.9793, 0.9648, 0.895], ["O", 0.0563, 0.2359, 0.711], ["Zn", 0.3385, 0.4867, 0.9427], ["Zn", 0.0142, 0.6691, 0.625], ["O", 0.8857, 0.8665, 0.8583], ["O", 0.617, 0.4391, 0.7101], ["Si", 0.5195, 0.3344, 0.7345], ["Zn", 0.4125, 0.3705, 0.797], ["O", 0.5091, 0.5016, 0.6132], ["O", 0.5735, 0.985, 0.7595], ["O", 0.6279, 0.1611, 0.9181], ["O", 0.5417, 0.5614, 0.8107], ["O", 0.3329, 0.1646, 0.6135], ["O", 0.809, 0.3196, 0.8538], ["Zn", 0.706, 0.9469, 0.9038], ["Zn", 0.2246, 0.5847, 0.7752], ["Zn", 0.3604, 0.1706, 0.6804], ["O", 0.3803, 0.2034, 0.7201], ["O", 0.8764, 0.347, 0.9216], ["O", 0.2635, 0.5641, 0.8145], ["Zn", 0.2807, 0.7333, 0.8375], ["Zn", 0.9147, 0.2124, 0.8483], ["Zn", 0.2143, 0.2991, 0.8848], ["Si", 0.5078, 0.847, 0.9533], ["Zn", 0.5482, 0.9489, 0.8009], ["O", 0.3834, 0.3516, 0.6674], ["Zn", 0.2296, 0.8964, 0.7871], ["O", 0.3279, 0.6561, 0.6136], ["O", 0.0051, 0.3832, 0.8092], ["Zn", 0.9365, 0.667, 0.6746], ["Zn", 0.8013, 0.7106, 0.8864], ["O", 0.7287, 0.0025, 0.6647], ["O", 0.6366, 0.6633, 0.6585], ["O", 0.7964, 0.4758, 0.659], ["O", 0.8618, 0.6078, 0.8225], ["O", 0.8072, 0.1781, 0.9619], ["Zn", 0.7372, 0.8382, 0.679], ["O", 0.8948, 0.2162, 0.7547], ["Zn", 0.8778, 0.1654, 0.6878], ["O", 0.2254, 0.6911, 0.9087], ["O", 0.4325, 0.7705, 0.6624], ["O", 0.0099, 0.9966, 0.9613], ["Zn", 0.1778, 0.685, 0.9465], ["O", 0.342, 0.1858, 0.9614], ["Si", 0.0515, 0.2526, 0.7443], ["Zn", 0.4874, 0.1735, 0.897], ["O", 0.0976, 0.6311, 0.8564], ["O", 0.4598, 0.0865, 0.6654], ["Zn", 0.156, 0.0091, 0.6325], ["O", 0.9905, 0.0067, 0.6138], ["O", 0.7867, 0.0704, 0.8743], ["Zn", 0.9377, 0.4945, 0.8341], ["O", 0.6008, 0.8302, 0.8204], ["O", 0.511, 0.5878, 0.91], ["Zn", 0.6648, 0.5073, 0.8293], ["O", 0.2773, 0.7159, 0.7107], ["O", 0.817, 0.6747, 0.9614], ["Zn", 0.1001, 0.7287, 0.8897], ["Zn", 0.5845, 0.038, 0.6828], ["Zn", 0.6989, 0.1684, 0.7414], ["O", 0.9661, 0.5757, 0.707], ["O", 0.9127, 0.0937, 0.8177], ["Zn", 0.5997, 0.7205, 0.7864], ["O", 0.0833, 0.9062, 0.7285], ["O", 0.9588, 0.2859, 0.6559], ["O", 0.5001, 0.3444, 0.9087], ["Zn", 0.7805, 0.2382, 0.8896], ["Zn", 0.0828, 0.103, 0.8019], ["O", 0.1532, 0.8268, 0.9623], ["O", 0.356, 0.8967, 0.816], ["Zn", 0.1153, 0.5645, 0.6863], ["O", 0.0034, 0.4944, 0.6121], ["O", 0.6747, 0.3264, 0.9614], ["Si", 0.7431, 0.2518, 0.9426], ["O", 0.9182, 0.8245, 0.6653], ["Zn", 0.0245, 0.9686, 0.693], ["Zn", 0.5308, 0.1936, 0.7853], ["Zn", 0.4624, 0.6238, 0.8372], ["O", 0.4972, 0.9749, 0.9654], ["Zn", 0.6759, 0.5056, 0.6326], ["Zn", 0.1678, 0.153, 0.9444], ["Zn", 0.7685, 0.4015, 0.6968], ["Zn", 0.4989, 0.6726, 0.6332], ["O", 0.2189, 0.4917, 0.6698], ["O", 0.7558, 0.8335, 0.7638], ["Si", 0.1527, 0.3998, 0.8211], ["O", 0.9894, 0.7894, 0.9046], ["O", 0.1716, 0.3266, 0.9615], ["Zn", 0.8514, 0.2001, 0.7937], ["Zn", 0.0466, 0.3722, 0.9395], ["Zn", 0.4101, 0.6961, 0.9011], ["Zn", 0.3104, 0.8078, 0.6367], ["Zn", 0.1935, 0.3138, 0.6802], ["Zn", 0.9634, 0.7968, 0.8314], ["O", 0.5268, 0.8638, 0.9204], ["Zn", 0.6773, 0.9011, 0.7374], ["O", 0.1359, 0.1317, 0.9045], ["O", 0.3896, 0.4129, 0.8666], ["O", 0.1145, 0.3582, 0.8541], ["Zn", 0.5336, 0.5163, 0.6846], ["O", 0.4506, 0.1064, 0.8614], ["O", 0.7852, 0.8367, 0.9128], ["Zn", 0.7724, 0.9301, 0.8397], ["O", 0.6643, 0.1519, 0.8054], ["O", 0.1616, 0.099, 0.6682], ["Zn", 0.8396, 0.343, 0.6344], ["O", 0.7358, 0.2115, 0.7029], ["O", 0.6156, 0.285, 0.751], ["O", 0.2014, 0.432, 0.9112], ["O", 0.4911, 0.9804, 0.6133], ["O", 0.6605, 0.3237, 0.6138], ["Zn", 0.3118, 0.0357, 0.8347], ["Zn", 0.3804, 0.517, 0.7411], ["O", 0.215, 0.305, 0.8084], ["O", 0.4278, 0.6799, 0.7642], ["O", 0.123, 0.6997, 0.6579], ["Si", 0.4151, 0.7297, 0.6946], ["O", 0.66, 0.5418, 0.8713], ["Zn", 0.9265, 0.9141, 0.7456], ["Zn", 0.2322, 0.0885, 0.7453], ["O", 0.67, 0.8291, 0.6124], ["Zn", 0.3424, 0.3377, 0.6286], ["Zn", 0.6723, 0.6919, 0.9428], ["O", 0.1278, 0.9581, 0.8168], ["Zn", 0.498, 0.1521, 0.6284], ["O", 0.3304, 0.0922, 0.7781], ["O", 0.5048, 0.5092, 0.9621], ["Zn", 0.9835, 0.1731, 0.6286], ["O", 0.5407, 0.8774, 0.709], ["Zn", 0.8313, 0.8212, 0.6295], ["Zn", 0.1597, 0.4871, 0.6326], ["O", 0.1726, 0.8558, 0.613], ["Zn", 0.5115, 0.3433, 0.9488], ["O", 0.8415, 0.6639, 0.6119], ["O", 0.1705, 0.3277, 0.613], ["O", 0.174, 0.4115, 0.7527], ["O", 0.8177, 0.1651, 0.6104], ["Zn", 0.1732, 0.5302, 0.8804], ["Zn", 0.9904, 0.8228, 0.946], ["Si", 0.5131, 0.4713, 0.8889], ["O", 0.3647, 0.6928, 0.9614], ["O", 0.077, 0.1278, 0.7591], ["O", 0.5356, 0.3129, 0.8164], ["O", 0.6379, 0.8288, 0.9644], ["Zn", 0.0973, 0.7311, 0.7295], ["O", 0.373, 0.6737, 0.8634], ["O", 0.4476, 0.6078, 0.7057], ["Zn", 0.6657, 0.9948, 0.6277], ["Zn", 0.3987, 0.8255, 0.7458], ["Zn", 0.6179, 0.2201, 0.8391], ["O", 0.8447, 0.9477, 0.7107], ["O", 0.1982, 0.7445, 0.7634], ["O", 0.0485, 0.5122, 0.9635]]}, "definitions": "The barrier for holes is the channel's valence edge less the insulator's, and that for electrons is the insulator's conduction edge less the channel's. By our own rule, the glass's valence edge passes over one filled level for every 20 anions, which in oxides usually puts it 0.2 to 0.7 eV under the highest, and with nitrogen can put it further. Its conduction edge passes over up to as many empty levels that are spread over fewer than ten atoms.", "run_times": ["r²SCAN and HSE06 on the channel's crystal (4 atoms): 11 s on 16 vCPUs (Intel Xeon).", "melt, quench and vibrations of the glass with PET-MAD, 6 runs (137 atoms): 2,350 to 3,089 s each on 4 vCPUs (AMD EPYC).", "r²SCAN relaxation of the glass in the DFT code, 6 runs (137 atoms): 147 to 1,502 s each on 16 vCPUs (AMD EPYC, Intel Xeon).", "levels of the glass in the DFT code, once with HSE06 and twice with dielectric-dependent PBE0, 6 runs (137 atoms): 474 to 1,198 s each on 16 vCPUs (AMD EPYC, Intel Xeon).", "melt and quench of the insulator on the channel with PET-MAD, 10 runs (322 atoms): 1,281 to 2,316 s each on 16 vCPUs (AMD EPYC).", "r²SCAN relaxation of the stack in the DFT code, 10 runs (412 atoms): 392 to 889 s each on 16 vCPUs (AMD EPYC, Intel Xeon)."]}